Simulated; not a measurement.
{"formula": "SrF2", "space_group": "Fm-3m", "property": "electronic permittivity and Born charges", "method": {"name": "HSE06 perturbation theory, with the ions held, on the structure from r²SCAN", "program": "dft", "known_error": "In our tests of HSE06 on 19 crystals without moments, the electronic permittivity was typically 2% from the measured one, and at worst 35% too low."}, "notes": ["The indices and the reflectance, at normal incidence, hold well below the gap and above the vibrations, and the polarisability is by Clausius and Mossotti's relation.", "The structure's stability wasn't tested in HSE06.", "The remaining notes are on the crystal's structure and ground state.", "The gap of a halide in r²SCAN is typically 25 to 35% too narrow, by our tests."], "values": {"electronic_permittivity": 2.1, "refractive_index": 1.45, "principal_refractive_indices": [1.449, 1.449, 1.449], "birefringence": 0.0, "reflectance_below_the_gap": 0.034, "electronic_polarisability_Å3_per_formula_unit": 3.11, "electronic_permittivity_tensor": [[2.1, 0, 0], [0, 2.1, 0], [0, 0, 2.1]], "born_charges_e": [{"site": "Sr", "mean": 2.39}, {"site": "F", "mean": -1.2}]}, "measured": ["The measured electronic permittivity is 2.07, on a single crystal (quoted by Rodnyi, Physics of the Solid State, 2024).", "The measured refractive index is 1.435, on a powder (Swanson et al., NBS Circular 539, 1955).", "An index that is measured with visible or near-infrared light lies above its long-wavelength limit, and the more so the nearer the light is to the gap.", "Measured: electronic permittivity 2.07 (fluorite, 80 K).", "Measured: electronic permittivity 2.07 (fluorite).", "Measured: refractive index 1.459 (at 300 nm).", "Measured: refractive index 1.442 (C1, at 589 nm)."], "structure": {"cell": {"a": 5.791}, "sites": [["Sr", "4a", 0, 0, 0], ["F", "8c", 0.25, 0.25, 0.25]], "relaxed_in": "r²SCAN", "starting_structure": "a measured one from the Crystallography Open Database"}, "ground_state": {"method": "r²SCAN", "program": "dft", "energy_above_hull_meV_per_atom": 0, "magnetic_order": "none"}, "run_times": {"this_property": ["HSE06 single point (3 atoms, 4×4×4 k-mesh): 2 s on 16 vCPUs (Intel Xeon).", "HSE06 DFPT permittivity and Born charges with their ground state (3 atoms, 4×4×4 k-mesh): 13 s on 16 vCPUs (Intel Xeon).", "Together these used 4.0 vCPU-minutes."]}}